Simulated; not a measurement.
{"formula": "C9H4Br3N", "space_group": "P2_1/c", "property": "band gap", "method": {"name": "HSE06, without phonons or spin–orbit coupling, but for the values that name the coupling", "program": "dft", "known_error": ""}, "notes": ["HSE06's band edges were sought on its k-mesh, at points where the ground state's bands lie at or near their edges, and where its own levels pointed to a narrower gap. So a place that symmetry doesn't fix is usually taken from those bands, and is only rough.", "Coordinates of k are in the reciprocal axes of the conventional cell."], "values": {"band_gap_eV": 3.61, "gap_type": "direct", "valence_top_at": "near k = (0, 0.22, 0)", "conduction_bottom_at": "near k = (0, 0.22, 0)", "least_direct_gap_eV": 3.61, "band_gap_with_spin_orbit_eV": 3.61}, "structure": {"cell": {"a": 3.882, "b": 12.164, "c": 19.736, "beta": 97.87}, "sites": [["C", "4e", -0.0027, 0.0411, 0.1956], ["C", "4e", 0.0283, 0.0806, 0.9028], ["C", "4e", 0.0997, 0.52, 0.3726], ["C", "4e", 0.1549, 0.6595, 0.6367], ["C", "4e", 0.1914, 0.5393, 0.7359], ["C", "4e", 0.2796, 0.6414, 0.7067], ["C", "4e", 0.3107, 0.5207, 0.8058], ["C", "4e", 0.409, 0.1976, 0.6923], ["C", "4e", 0.4893, 0.1001, 0.6591], ["H", "4e", 0.0673, 0.6176, 0.2809], ["H", "4e", 0.1153, 0.095, 0.9565], ["H", "4e", 0.2464, 0.0556, 0.3295], ["H", "4e", 0.2459, 0.259, 0.6638], ["N", "4e", 0.4774, 0.7183, 0.7433], ["Br", "4e", 0.2448, 0.7052, 0.0957], ["Br", "4e", 0.3223, 0.6307, 0.4304], ["Br", "4e", 0.31, 0.0833, 0.5657]], "relaxed_in": "r²SCAN+rVV10", "starting_structure": "a measured one from the Crystallography Open Database"}, "ground_state": {"method": "r²SCAN+rVV10", "program": "dft", "energy_above_hull_meV_per_atom": 302, "band_gap_eV": 2.91, "magnetic_order": "none"}, "notes_on_the_results": {"notes": ["The conduction bands are as low at Γ, to within 0.01 eV.", "Spin–orbit coupling doesn't change the gap in r²SCAN on this structure, and so is taken not to change HSE06's.", "The remaining notes are on the crystal's structure and ground state.", "Its volume ends 5% smaller than in the measured structure from which it began. The calculation leaves out thermal and zero-point expansion."]}, "run_times": {"this_property": ["HSE06 single point with band energies (68 atoms, 6 k-points, bands at 8 k-points): 58 s on 32 vCPUs (Intel Xeon).", "r²SCAN single point, 2 runs (68 atoms): 10 s (10 k-points) and 25 s (40 k-points) on 16 vCPUs (Intel Xeon).", "r²SCAN single point with band energies, 2 runs (68 atoms, 10 k-points): 29 s (bands at 48 k-points) and 71 s (bands at 16 k-points) on 16 vCPUs (Intel Xeon).", "r²SCAN+SOC single point with band energies (68 atoms, 10 k-points, with a search for the band edges over many further k-points): 58 s on 16 vCPUs (Intel Xeon).", "Together these used 82 vCPU-minutes.", "Of these, the runs added for a study of the band edges with spin–orbit coupling (methods run: r²SCAN, r²SCAN+SOC) used 51 vCPU-minutes.", "A calculation may also rest on runs that weren't added for it."]}}